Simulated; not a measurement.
{"material": "amorphous SiO₂/largely crystalline HfO₂ with an oxide layer of 75% Gd and 25% B", "family": "dipole layers between amorphous silica and largely crystalline hafnia", "design": {"dopant": "B", "codopant": "Gd", "share": 75}, "added_cations_1e14_per_cm2": {"B": 1.81, "Gd": 5.44}, "method": "Learned potentials made this structure. NEP89 quenched the two films, and PET-MAD relaxed them, and then, with every mass set to 25 u, melted the middle of the stack at 5000 K, held it at 3200 K for 4.5 ps, cooled it to 1400 K in 9 ps and then to 100 K, and relaxed it. r²SCAN in VASP at 420 eV (PAW, Γ point, dipole correction) then relaxed it for up to 12 steps, towards 0.12 eV/Å. Atoms tagged 0 stayed where the potentials put them, and those tagged 2 moved as one body. A threshold shift is the vacuum step of a blank, which is the same stack with a layer of HfO₂, less this stack's. The learned potential is poor for open 4f shells, so it melted Y in place of Gd, and only the DFT relaxation tells the two apart. There Gd is trivalent, with its 4f electrons held in the core, so their levels are left out of the gap. Our DFT code has no PAW file of Eu, Gd or Yb with 4f in the core, so VASP calculated these cells. The undoped ones are our DFT code's.", "check_against_measurements": "This method missed its check: for six elements, differences between mean shifts were 0.32 V off, where 0.25 was allowed and predicting no change gives 0.44. That supports a large change's direction, and not its size. The other quantities are unchecked. No measured shift was compared for B. Measured with Gd alone, in other stacks: about −0.35 V from a cap of unknown dose, though +0.11 V without the gate's silicon overlayer (Caraveo-Frescas et al., Applied Physics Letters, 2012).", "limits": "There is no silicon channel, gate metal or fixed charge, and the layer was put at the interface by hand. The potentials have no explicit long-range electrostatics. PET-MAD's energies favour large dipoles more than r²SCAN's do, so it probably exaggerates differences between layers. The slab's free faces can set its gap. The melt's height is fixed by an assumed volume for each oxide, which the added thickness mostly repeats.", "note": "This is one small glass. Its step scatters from glass to glass by 0.6 to 1.2 V, depending on the layer, so only the mean of many is a prediction. A state's shares are of its weight inside VASP's PAW spheres, and another division would give other shares.", "zero_of_the_shifts": "The blank only adds HfO₂ to HfO₂, which should shift nothing, yet its vacuum step lies 0.26 ± 0.05 V from that of the stack with no layer, for an unknown cause. So the zero of these shifts is unsure by about that much, and those from the blank were mostly more negative than the measured ones.", "threshold_shift_of_all_cells_V": {"mean": -0.361, "standard_error": 0.087, "cells": 128, "mean_from_the_stack_with_no_layer": -0.096}, "r2SCAN": {"vacuum_step_hafnia_less_silica_eV": -2.754, "slab_gap_eV": 3.058, "highest_filled_state_shares": {"O": 0.98, "Si": 0.01, "Hf": 0.0, "Gd": 0.01, "B": 0.0}, "lowest_empty_state_shares": {"O": 0.14, "Si": 0.0, "Hf": 0.86, "Gd": 0.0, "B": 0.0}, "threshold_shift_V": 1.385, "largest_force_left_eV_per_angstrom": 0.085, "dopants": {"B": {"effective_coordination_number": 2.82, "oxygen_bond_angstrom": 1.376, "share_of_its_oxygens_on_Si": 0.0, "share_of_its_oxygens_on_Hf": 0.67}, "Gd": {"effective_coordination_number": 4.4, "oxygen_bond_angstrom": 2.253, "share_of_its_oxygens_on_Si": 0.45, "share_of_its_oxygens_on_Hf": 0.41}}, "Si_O_Si_bridges": 44, "oxygens_on_one_Si": 8, "O_O_bonds": 0}, "structure_from_the_learned_potentials": {"cell_angstrom": [10.5, 10.5, 29.0], "elements": "O O Si O O O O Si Si O O Si O O O Si O O Si Si Si O O Si O O O Si O O Si Si O O O O O Si Si O O O Si Si O O Si O O Si O O O O O O O O O Si O Si Si O O O O Si Si O O Si Hf O O O Hf Hf O O O Hf O Hf O Hf Hf O O Hf Hf O O O O Hf O O O O Hf Hf O Hf Hf O O O O O O O O O Hf Hf Hf Hf O O O O O Hf O O Hf O O O O Hf O O O Hf Hf O O O Hf O O O O O O Gd O O Gd O B O O Gd O B O Gd Gd Gd O O", "tags": "10001011101011000110110111110011001110110101000100010101111001010000100011221212111121222222212221121212211211221112122212211111111212221122122111111111111111111111", "positions_angstrom": [[10.434, 1.992, 11.355], [0.514, 7.755, 7.949], [7.578, 5.099, 5.988], [5.448, 2.96, 7.342], [0.064, 9.947, 10.668], [6.96, 9.418, 5.771], [0.275, 7.65, 11.848], [1.158, 2.772, 12.071], [2.567, 0.598, 9.354], [1.35, 4.02, 5.404], [1.393, 9.7, 13.092], [0.034, 3.964, 6.388], [1.169, 1.362, 9.346], [3.708, 5.81, 11.239], [3.249, 5.728, 5.634], [6.077, 6.374, 8.242], [7.47, 6.648, 5.414], [9.863, 6.314, 9.727], [10.181, 0.923, 10.09], [3.808, 7.034, 6.398], [9.487, 4.527, 13.464], [8.165, 3.654, 13.827], [5.039, 7.69, 5.569], [5.173, 8.658, 13.039], [4.133, 3.962, 9.609], [5.69, 0.174, 10.538], [4.356, 10.075, 12.855], [5.287, 6.258, 11.275], [6.71, 7.757, 7.675], [0.316, 5.029, 7.579], [6.985, 0.495, 9.699], [4.55, 0.688, 11.654], [4.504, 6.445, 7.772], [2.979, 3.756, 7.475], [2.194, 2.12, 13.157], [3.14, 0.466, 10.866], [0.396, 3.71, 13.202], [4.164, 3.02, 8.299], [9.546, 6.763, 11.262], [9.278, 9.621, 12.892], [4.05, 3.232, 5.151], [1.963, 5.813, 9.319], [5.555, 2.891, 5.736], [0.198, 9.274, 12.154], [9.461, 0.794, 8.582], [3.743, 1.508, 8.707], [9.966, 0.881, 7.052], [8.244, 0.909, 10.522], [0.534, 10.145, 6.74], [2.902, 4.169, 5.884], [2.411, 9.718, 8.479], [6.056, 6.199, 9.822], [6.595, 4.036, 5.224], [9.987, 5.041, 14.961], [0.008, 2.388, 6.776], [6.7, 9.145, 13.262], [5.189, 7.831, 11.652], [6.041, 5.308, 12.306], [1.926, 3.802, 11.067], [0.559, 6.25, 8.59], [9.084, 4.483, 5.822], [8.141, 8.482, 13.005], [1.488, 8.949, 7.394], [9.344, 5.43, 12.162], [8.576, 0.774, 6.242], [6.12, 1.372, 5.561], [6.996, 5.216, 7.523], [7.029, 0.372, 6.497], [2.886, 4.841, 10.264], [2.605, 8.134, 6.508], [6.599, 0.377, 8.121], [6.583, 7.89, 6.05], [1.503, 2.107, 18.08], [2.81, 8.937, 20.217], [6.474, 5.519, 23.841], [1.555, 0.271, 22.035], [4.114, 3.575, 19.723], [2.666, 9.018, 22.317], [9.625, 1.188, 15.518], [9.332, 3.77, 21.836], [5.82, 4.064, 18.85], [1.663, 5.491, 18.216], [0.309, 7.137, 17.784], [9.691, 3.79, 19.73], [4.032, 2.021, 23.805], [1.551, 8.9, 17.746], [0.079, 0.268, 23.422], [4.085, 0.272, 21.841], [9.28, 2.021, 23.796], [2.669, 2.021, 22.326], [7.916, 5.519, 22.313], [9.279, 5.524, 23.792], [6.475, 9.014, 23.841], [2.841, 2.006, 20.224], [1.223, 2.019, 23.849], [5.33, 0.266, 23.426], [4.082, 3.768, 21.842], [8.176, 8.979, 20.179], [0.135, 9.168, 19.371], [6.801, 3.767, 22.034], [4.105, 7.393, 19.75], [5.329, 7.266, 23.419], [6.842, 2.407, 16.454], [5.33, 3.767, 23.427], [7.918, 2.018, 22.319], [8.224, 5.597, 20.095], [3.209, 5.488, 20.097], [1.552, 3.769, 22.036], [5.672, 6.868, 18.584], [5.095, 1.653, 19.163], [9.329, 7.268, 21.83], [6.802, 0.268, 22.032], [2.438, 0.221, 18.286], [7.682, 0.211, 18.315], [6.865, 2.152, 18.345], [0.077, 3.769, 23.424], [6.744, 8.911, 18.419], [2.666, 5.521, 22.319], [1.222, 5.522, 23.843], [9.334, 0.273, 21.834], [8.325, 3.661, 18.256], [4.08, 7.266, 21.835], [6.474, 2.015, 23.845], [3.828, 0.209, 19.761], [10.239, 0.9, 17.762], [3.06, 8.931, 16.274], [9.367, 0.35, 19.633], [8.484, 7.544, 14.262], [0.191, 2.036, 19.843], [5.282, 9.205, 19.744], [2.874, 7.245, 18.186], [0.077, 7.268, 23.416], [2.871, 3.725, 18.204], [1.549, 7.269, 22.024], [4.032, 9.017, 23.792], [7.916, 9.018, 22.311], [7.161, 5.492, 18.326], [8.217, 7.462, 18.079], [6.8, 7.268, 22.024], [1.224, 9.016, 23.841], [9.622, 7.381, 19.632], [9.281, 9.02, 23.787], [4.03, 5.522, 23.797], [8.113, 2.018, 20.183], [0.34, 9.672, 16.28], [4.319, 0.323, 15.626], [7.634, 5.437, 16.444], [9.272, 6.831, 15.984], [1.824, 2.097, 16.107], [4.185, 4.609, 14.765], [2.115, 3.874, 14.868], [2.092, 5.637, 16.237], [4.306, 9.674, 16.259], [5.39, 9.096, 16.947], [4.546, 7.794, 14.227], [8.762, 3.188, 15.964], [8.202, 7.652, 11.558], [10.169, 0.403, 16.423], [0.291, 5.595, 19.841], [4.041, 6.62, 15.839], [5.823, 3.658, 13.523], [2.411, 0.335, 14.509], [0.34, 3.869, 17.897], [5.014, 2.084, 12.263]]}, "structure_after_r2SCAN": {"cell_angstrom": [10.5, 10.5, 29.0], "elements": "O O Si O O O O Si Si O O Si O O O Si O O Si Si Si O O Si O O O Si O O Si Si O O O O O Si Si O O O Si Si O O Si O O Si O O O O O O O O O Si O Si Si O O O O Si Si O O Si Hf O O O Hf Hf O O O Hf O Hf O Hf Hf O O Hf Hf O O O O Hf O O O O Hf Hf O Hf Hf O O O O O O O O O Hf Hf Hf Hf O O O O O Hf O O Hf O O O O Hf O O O Hf Hf O O O Hf O O O O O O Gd O O Gd O B O O Gd O B O Gd Gd Gd O O", "tags": "10001011101011000110110111110011001110110101000100010101111001010000100011221212111121222222212221121212211211221112122212211111111212221122122111111111111111111111", "positions_angstrom": [[10.349, 1.949, 11.295], [0.514, 7.755, 7.949], [7.578, 5.099, 5.988], [5.448, 2.96, 7.342], [0.18, 9.864, 10.647], [6.96, 9.418, 5.771], [0.246, 7.506, 11.792], [1.105, 2.756, 11.914], [2.565, 0.594, 9.339], [1.35, 4.02, 5.404], [1.492, 9.435, 13.054], [0.034, 3.964, 6.388], [1.158, 1.334, 9.354], [3.691, 5.784, 11.247], [3.249, 5.728, 5.634], [6.077, 6.374, 8.242], [7.47, 6.648, 5.414], [9.81, 6.265, 9.657], [10.17, 0.818, 10.08], [3.808, 7.034, 6.398], [9.414, 4.476, 13.302], [8.164, 3.518, 13.684], [5.039, 7.69, 5.569], [5.201, 8.729, 12.968], [4.159, 3.982, 9.593], [5.688, 0.25, 10.54], [4.356, 10.134, 12.837], [5.266, 6.266, 11.275], [6.71, 7.757, 7.675], [0.316, 5.029, 7.579], [7.006, 0.4, 9.69], [4.531, 0.739, 11.622], [4.504, 6.445, 7.772], [2.979, 3.756, 7.475], [2.102, 2.097, 13.027], [3.123, 0.46, 10.858], [0.363, 3.771, 12.992], [4.164, 3.02, 8.299], [9.464, 6.726, 11.164], [9.375, 9.531, 12.858], [4.05, 3.232, 5.151], [1.968, 5.853, 9.317], [5.555, 2.891, 5.736], [0.27, 9.129, 12.101], [9.461, 0.794, 8.582], [3.743, 1.508, 8.707], [9.966, 0.881, 7.052], [8.298, 0.601, 10.542], [0.534, 10.145, 6.74], [2.902, 4.169, 5.884], [2.411, 9.718, 8.479], [6.038, 6.195, 9.827], [6.595, 4.036, 5.224], [9.923, 4.97, 14.808], [0.008, 2.388, 6.776], [6.726, 9.278, 13.069], [5.135, 7.851, 11.616], [6.023, 5.36, 12.347], [1.904, 3.758, 10.921], [0.559, 6.25, 8.59], [9.084, 4.483, 5.822], [8.124, 8.518, 12.857], [1.488, 8.949, 7.394], [9.142, 5.412, 12.055], [8.576, 0.774, 6.242], [6.12, 1.372, 5.561], [6.996, 5.216, 7.523], [7.029, 0.372, 6.497], [2.89, 4.845, 10.216], [2.605, 8.134, 6.508], [6.599, 0.377, 8.121], [6.583, 7.89, 6.05], [1.361, 2.059, 17.888], [2.682, 8.883, 19.963], [6.35, 5.458, 23.585], [1.431, 0.21, 21.779], [3.99, 3.51, 19.468], [2.542, 8.957, 22.061], [9.544, 0.956, 15.207], [9.208, 3.708, 21.581], [5.694, 3.999, 18.601], [1.554, 5.44, 18.045], [0.228, 7.087, 17.682], [9.555, 3.752, 19.503], [3.908, 1.96, 23.55], [1.46, 8.827, 17.602], [-0.045, 0.207, 23.167], [3.961, 0.211, 21.585], [9.156, 1.96, 23.541], [2.545, 1.96, 22.07], [7.792, 5.457, 22.058], [9.155, 5.463, 23.537], [6.351, 8.953, 23.586], [2.718, 1.956, 19.993], [1.099, 1.958, 23.594], [5.206, 0.204, 23.17], [3.958, 3.707, 21.586], [8.028, 8.912, 19.956], [-0.024, 9.145, 19.177], [6.677, 3.706, 21.779], [4.007, 7.345, 19.524], [5.205, 7.205, 23.164], [6.785, 2.372, 16.216], [5.206, 3.706, 23.171], [7.794, 1.957, 22.063], [8.094, 5.524, 19.871], [3.083, 5.426, 19.863], [1.428, 3.708, 21.78], [5.58, 6.798, 18.415], [4.945, 1.609, 18.899], [9.205, 7.207, 21.574], [6.678, 0.206, 21.776], [2.262, 0.184, 18.106], [7.533, 0.15, 18.098], [6.725, 2.108, 18.097], [-0.047, 3.708, 23.169], [6.648, 8.831, 18.222], [2.542, 5.46, 22.064], [1.098, 5.46, 23.588], [9.21, 0.212, 21.579], [8.202, 3.61, 18.028], [3.956, 7.205, 21.58], [6.35, 1.954, 23.59], [3.704, 0.165, 19.516], [10.062, 0.896, 17.502], [2.957, 8.923, 16.144], [9.228, 0.31, 19.379], [8.311, 7.498, 14.083], [0.033, 1.977, 19.617], [5.142, 9.163, 19.493], [2.795, 7.18, 17.986], [-0.047, 7.207, 23.161], [2.742, 3.66, 17.977], [1.425, 7.208, 21.769], [3.908, 8.956, 23.536], [7.792, 8.957, 22.056], [7.043, 5.417, 18.076], [8.113, 7.38, 17.884], [6.676, 7.207, 21.768], [1.1, 8.955, 23.586], [9.502, 7.325, 19.42], [9.157, 8.958, 23.531], [3.906, 5.46, 23.541], [7.958, 1.961, 19.944], [0.178, 9.504, 16.195], [4.254, 0.342, 15.632], [7.467, 5.424, 16.208], [9.186, 6.801, 15.787], [1.632, 2.069, 15.934], [4.106, 4.608, 14.739], [2.008, 3.895, 14.722], [1.956, 5.651, 16.1], [4.229, 9.626, 16.134], [5.308, 8.965, 16.761], [4.646, 7.893, 14.21], [8.824, 2.981, 15.78], [8.184, 7.717, 11.399], [10.043, 0.256, 16.2], [0.158, 5.53, 19.662], [4.016, 6.623, 15.742], [5.81, 3.658, 13.56], [2.406, 0.319, 14.346], [0.219, 3.832, 17.719], [4.94, 2.145, 12.249]]}, "run_times": ["melt and quench of 2 cells with the learned potential PET-MAD, 64 runs (164 atoms): 2,567 to 9,556 s each on 4 vCPUs (AMD EPYC, Intel Xeon).", "r²SCAN relaxation in VASP, 128 runs (164 atoms): 756 to 5,720 s each on 16 vCPUs (AMD EPYC, Intel Xeon).", "HSE06 single point in VASP, 4 runs (164 atoms): 1,456 to 2,248 s each on 16 vCPUs (AMD EPYC, Intel Xeon)."]}